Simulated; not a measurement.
{"series": "A molecule breaks one of a surface atom's bonds (the etchant: F₂; the proton's relay: none; the surface: Si₀.₅Ge₀.₅(100)-(2×1), with one F on each dimer atom; the site: 5; the atom's end groups at first: F; the kind of bond: one to the solid; the earlier steps' gas: F₂)", "what_changes": "the number of earlier steps on that atom, and where an atom has unlike bonds the one that breaks", "about": "These values are gathered from the members' own records, and the series may have further members that aren't given here. A pair of members is compared in the methods that have both. The methods disagree on it if two put it in opposite orders, each by more than any stated margin, and it's otherwise too close to tell if one is within that margin. Signs are counted likewise. A percentage is null where the mean size is within the margin. Agreement between methods doesn't show that they're right.", "quantities": [{"quantity": "the reaction energy, in eV", "methods_and_checks": ["Plane-wave PAW DFT on slabs in VASP 6.6.1, with no zero-point terms. A learned potential proposed the structures, r²SCAN+rVV10 converged them, and any other method is a single point on those. Where 17 saddles from the same search were set against experiments, mostly for small molecules on silicon and metals, r²SCAN+rVV10's energy from the gas was off by 0.38 eV on average (70% of their mean size), and too low in 16. Against seven measured activation energies of eliminations from silanes, halodisilanes and germanes in the gas, r²SCAN+rVV10 with zero-point terms was off by 0.18 eV on average (8%), and missed our mark on the changes between like reactions (0.28 eV off, or about 100% of their mean size). On those molecules ωB97M-V (7%) and CCSD(T) (5%) met our marks. The highest step of one atom's removal didn't predict the measured activation energies of eight whole etches of Si and SiO₂, and missed our mark. Three of those, all by halogens or their atoms, had a stage for which no path to a stable product was found, and the other five were off by 0.8 eV on average (about 80%). These checks, and any counts of repeated searches, are from calculations in our DFT code, another code. The quickest 26 of 28 steps that were searched afresh in both codes had the same sort of outcome, though in one a search found only a part of the path. Their r²SCAN+rVV10 barriers and other energies differed by a mean 0.018 eV (under 2%), and by at most 0.05 eV but for two reaction energies (0.13 and 0.28 eV), whose searches probably found different products. The other 2 weren't compared. RPBE has no dispersion term, so can put a state that dispersion binds, as it does a large adsorbed molecule, far too high. The methods' agreement is therefore also counted without it."], "members": [{"member": "0, (*Ge)(*Si)(*SiF)GeF, bond to *Ge (a back bond)", "note": "Its own record lists a doubt. A search for the etchant's first reaction there has a record of its own.", "r²SCAN+rVV10": -5.71, "HSE06-D3(BJ)": -5.37, "rev-vdW-DF2": -5.37, "RPBE": -4.72}, {"member": "0, (*Ge)(*Si)(*SiF)GeF, bond to *Si (a back bond)", "note": "Its own record lists a doubt. A search for the etchant's first reaction there has a record of its own.", "r²SCAN+rVV10": -6.46, "HSE06-D3(BJ)": -6.12, "rev-vdW-DF2": -6.11, "RPBE": -5.5}, {"member": "0, (*Ge)(*Si)(*SiF)GeF, bond to *SiF (a dimer bond)", "note": "Its own record lists a doubt. A search for the etchant's first reaction there has a record of its own.", "r²SCAN+rVV10": -7.74, "HSE06-D3(BJ)": -7.45, "rev-vdW-DF2": -7.26, "RPBE": -6.58}, {"member": "1, (*Ge)(*Si)GeF₂, bond to *Ge (a back bond)", "note": "Its own record lists a doubt. A search for the etchant's first reaction there has a record of its own. It's to the lowest product found. The first search's product gives -6.02 eV in r²SCAN+rVV10. In the lowest product one of the etchant's atoms bridges two others.", "r²SCAN+rVV10": -6.18, "HSE06-D3(BJ)": -5.84, "rev-vdW-DF2": -5.77, "RPBE": -5.13}, {"member": "1, (*Ge)(*Si)GeF₂, bond to *Si (a back bond)", "note": "Its own record lists a doubt. A search for the etchant's first reaction there has a record of its own. It's to the lowest product found.", "r²SCAN+rVV10": -6.83, "HSE06-D3(BJ)": -6.53, "rev-vdW-DF2": -6.43, "RPBE": -5.83}, {"member": "2, (*Si)GeF₃, bond to *Si (a back bond)", "note": "Its own record lists a doubt. A search for the etchant's first reaction there has a record of its own. Earlier steps left its group in a pit, and the value includes the relief of any strain there.", "r²SCAN+rVV10": -6.0, "HSE06-D3(BJ)": -6.03, "rev-vdW-DF2": -5.81, "RPBE": -6.51}], "agreement": {"margin": 0.03, "all methods but RPBE": {"on_each_member's_sign": {"agree": 6, "disagree": 0}, "on_each_pair's_order": {"agree": 14, "disagree": 1}}, "all methods": {"on_each_member's_sign": {"agree": 6, "disagree": 0}, "on_each_pair's_order": {"agree": 12, "disagree": 3}}, "HSE06-D3(BJ) against r²SCAN+rVV10": {"on_each_member's_sign": {"agree": 6, "disagree": 0}, "on_each_pair's_order": {"agree": 14, "disagree": 1}, "mean_difference": 0.263, "mean_absolute_difference_as_percent_of_the_mean_size": 4.2, "mean_absolute_difference_in_changes_between_members_as_percent_of_their_mean_size": 15.8}, "rev-vdW-DF2 against r²SCAN+rVV10": {"on_each_member's_sign": {"agree": 6, "disagree": 0}, "on_each_pair's_order": {"agree": 14, "disagree": 1}, "mean_difference": 0.362, "mean_absolute_difference_as_percent_of_the_mean_size": 5.6, "mean_absolute_difference_in_changes_between_members_as_percent_of_their_mean_size": 13.2}, "RPBE against r²SCAN+rVV10": {"on_each_member's_sign": {"agree": 6, "disagree": 0}, "on_each_pair's_order": {"agree": 12, "disagree": 3}, "mean_difference": 0.775, "mean_absolute_difference_as_percent_of_the_mean_size": 14.6, "mean_absolute_difference_in_changes_between_members_as_percent_of_their_mean_size": 66.8}}}, {"quantity": "the adsorption energy, in eV", "methods_and_checks": ["Plane-wave PAW DFT on slabs in VASP 6.6.1, with no zero-point terms. A learned potential proposed the structures, r²SCAN+rVV10 converged them, and any other method is a single point on those. Where 17 saddles from the same search were set against experiments, mostly for small molecules on silicon and metals, r²SCAN+rVV10's energy from the gas was off by 0.38 eV on average (70% of their mean size), and too low in 16. Against seven measured activation energies of eliminations from silanes, halodisilanes and germanes in the gas, r²SCAN+rVV10 with zero-point terms was off by 0.18 eV on average (8%), and missed our mark on the changes between like reactions (0.28 eV off, or about 100% of their mean size). On those molecules ωB97M-V (7%) and CCSD(T) (5%) met our marks. The highest step of one atom's removal didn't predict the measured activation energies of eight whole etches of Si and SiO₂, and missed our mark. Three of those, all by halogens or their atoms, had a stage for which no path to a stable product was found, and the other five were off by 0.8 eV on average (about 80%). These checks, and any counts of repeated searches, are from calculations in our DFT code, another code. The quickest 26 of 28 steps that were searched afresh in both codes had the same sort of outcome, though in one a search found only a part of the path. Their r²SCAN+rVV10 barriers and other energies differed by a mean 0.018 eV (under 2%), and by at most 0.05 eV but for two reaction energies (0.13 and 0.28 eV), whose searches probably found different products. The other 2 weren't compared. RPBE has no dispersion term, so can put a state that dispersion binds, as it does a large adsorbed molecule, far too high. The methods' agreement is therefore also counted without it."], "members": [{"member": "0, (*Ge)(*Si)(*SiF)GeF, bond to *SiF (a dimer bond)", "note": "Its own record lists a doubt. A search for the etchant's first reaction there has a record of its own.", "r²SCAN+rVV10": -0.29, "HSE06-D3(BJ)": -0.06, "rev-vdW-DF2": -0.23, "RPBE": 0.13}, {"member": "2, (*Si)GeF₃, bond to *Si (a back bond)", "note": "Its own record lists a doubt. A search for the etchant's first reaction there has a record of its own. Earlier steps left its group in a pit, and the value includes the relief of any strain there.", "r²SCAN+rVV10": -0.18, "HSE06-D3(BJ)": -0.04, "rev-vdW-DF2": -0.11, "RPBE": 0.18}], "agreement": {"margin": 0.03, "all methods but RPBE": {"on_each_member's_sign": {"agree": 2, "disagree": 0}, "on_each_pair's_order": {"agree": 0, "disagree": 0, "too_close_to_tell": 1}}, "all methods": {"on_each_member's_sign": {"agree": 0, "disagree": 2}, "on_each_pair's_order": {"agree": 0, "disagree": 0, "too_close_to_tell": 1}}, "HSE06-D3(BJ) against r²SCAN+rVV10": {"on_each_member's_sign": {"agree": 2, "disagree": 0}, "on_each_pair's_order": {"agree": 0, "disagree": 0, "too_close_to_tell": 1}, "mean_difference": 0.185, "mean_absolute_difference_as_percent_of_the_mean_size": 78.7, "mean_absolute_difference_in_changes_between_members_as_percent_of_their_mean_size": 81.8}, "rev-vdW-DF2 against r²SCAN+rVV10": {"on_each_member's_sign": {"agree": 2, "disagree": 0}, "on_each_pair's_order": {"agree": 1, "disagree": 0}, "mean_difference": 0.065, "mean_absolute_difference_as_percent_of_the_mean_size": 27.7, "mean_absolute_difference_in_changes_between_members_as_percent_of_their_mean_size": 9.1}, "RPBE against r²SCAN+rVV10": {"on_each_member's_sign": {"agree": 0, "disagree": 2}, "on_each_pair's_order": {"agree": 1, "disagree": 0}, "mean_difference": 0.39, "mean_absolute_difference_as_percent_of_the_mean_size": 166.0, "mean_absolute_difference_in_changes_between_members_as_percent_of_their_mean_size": 54.5}}}]}